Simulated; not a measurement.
{"formula": "KNaSnF6", "space_group": "Pna2_1", "property": "electronic permittivity and Born charges", "method": {"name": "HSE06 perturbation theory, with the ions held, on the structure from r²SCAN", "program": "dft", "known_error": "In our tests of HSE06 on 19 crystals without moments, the electronic permittivity was typically 2% from the measured one, and at worst 35% too low."}, "notes": ["The indices and the reflectance, at normal incidence, hold well below the gap and above the vibrations, and the polarisability is by Clausius and Mossotti's relation. A single permittivity is a mean over directions, and the single index and the reflectance follow from the mean electronic permittivity. The principal indices are listed lowest first, and the birefringence is their spread.", "Tensors have x along a and y in the plane of a and b, and a Born tensor is that of the atom at its site's listed position, with a row for each direction of the field. An element's sites are numbered in the structure's order.", "The structure's stability wasn't tested in HSE06.", "The values leave out spin–orbit coupling.", "The remaining notes are on the crystal's structure and ground state.", "The gap of a halide in r²SCAN is typically 25 to 35% too narrow, by our tests."], "structure": {"cell": {"a": 11.779, "b": 5.977, "c": 8.11}, "sites": [["K", "4a", 0.0445, 0.0386, 0], ["Na", "4a", 0.1478, 0.5563, 0.2459], ["Sn", "4a", 0.1355, 0.5512, 0.7439], ["F", "4a", 0.0105, 0.2875, 0.282], ["F", "4a", 0.0408, 0.2814, 0.7027], ["F", "4a", 0.125, 0.6497, 0.5129], ["F", "4a", 0.141, 0.4538, 0.9763], ["F", "4a", 0.2092, 0.8342, 0.8069], ["F", "4a", 0.2198, 0.8996, 0.197]], "relaxed_in": "r²SCAN", "starting_structure": "a measured one from the Crystallography Open Database"}, "values": {"electronic_permittivity": 1.86, "refractive_index": 1.36, "principal_refractive_indices": [1.362, 1.364, 1.368], "birefringence": 0.007, "reflectance_below_the_gap": 0.024, "electronic_polarisability_Å3_per_formula_unit": 7.61, "electronic_permittivity_tensor": [[1.85, 0, 0], [0, 1.87, 0], [0, 0, 1.86]], "born_charges_e": [{"site": "K", "mean": 1.18, "tensor": [[1.09, -0.05, -0.05], [-0.04, 1.28, 0.03], [-0.06, 0.02, 1.16]]}, {"site": "Na", "mean": 1.1, "tensor": [[1.13, 0.05, 0.01], [-0.01, 1.03, -0.03], [-0.01, 0.07, 1.13]]}, {"site": "Sn", "mean": 3.51, "tensor": [[3.51, 0.02, -0.01], [-0.02, 3.52, -0.03], [-0.01, -0.05, 3.51]]}, {"site": "F1", "mean": -0.97, "tensor": [[-1.13, 0.18, -0.02], [0.21, -0.95, 0.05], [-0.02, 0.05, -0.83]]}, {"site": "F2", "mean": -0.98, "tensor": [[-0.95, -0.28, -0.08], [-0.29, -1.18, -0.07], [-0.08, -0.07, -0.81]]}, {"site": "F3", "mean": -0.95, "tensor": [[-0.78, 0.06, -0.04], [0.07, -0.77, 0.13], [-0.05, 0.15, -1.31]]}, {"site": "F4", "mean": -0.96, "tensor": [[-0.71, -0.03, -0.01], [-0.02, -0.85, 0.17], [0, 0.16, -1.32]]}, {"site": "F5", "mean": -0.96, "tensor": [[-0.91, -0.25, -0.02], [-0.23, -1.19, -0.15], [-0.01, -0.17, -0.77]]}, {"site": "F6", "mean": -0.97, "tensor": [[-1.26, -0.27, -0.16], [-0.27, -0.9, -0.02], [-0.16, -0.02, -0.75]]}]}, "ground_state": {"method": "r²SCAN", "program": "dft", "energy_above_hull_meV_per_atom": 0, "magnetic_order": "none"}, "run_times": {"this_property": ["HSE06 single point (36 atoms, 4 k-points): 33 s on 16 vCPUs (Intel Xeon).", "HSE06 DFPT permittivity and Born charges with their ground state (36 atoms, 4 k-points, further k-points of its own for the field's response): 3.1 min on 16 vCPUs (Intel Xeon).", "Together these used 58 vCPU-minutes."]}}